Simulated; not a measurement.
{"formula": "CsRbSb2Se4", "space_group": "C2", "property": "electric field gradients and quadrupole couplings", "method": {"name": "r²SCAN+rVV10", "program": "dft", "known_error": "In our tests on 74 crystals, 83 quadrupole couplings of various elements lay typically 10% from the measured ones, and within 25% four times in five, though small ones can be far off."}, "notes": ["The gradients are for atoms at rest. Vzz is the tensor's principal value of largest size. A coupling is the size of eQVzz/h, for the isotope's tabulated quadrupole moment Q (Stone, IAEA, INDC(NDS)-0833, 2021). A site's number counts its element's sites in the structure's order.", "Spin–orbit coupling is left out, which can move the gradients at and beside Sb. In our tests it moved some heavy elements' by next to nothing, and Bi's in Bi₂Se₃ by over half.", "The remaining notes are on the crystal's structure and ground state.", "The gap in r²SCAN+rVV10 is typically 20 to 30% too narrow, by our tests."], "caution": "Some of these results are doubtful; see the notes after them.", "structure": {"cell": {"a": 9.409, "b": 10.281, "c": 7.181, "beta": 119.63}, "sites": [["Cs", "2a", 0, 0, 0], ["Rb", "2b", 0, 0.3079, 0.5], ["Sb", "2a", 0, 0.5711, 0], ["Sb", "2b", 0, 0.7372, 0.5], ["Se", "4c", 0.2002, 0.5855, 0.4597], ["Se", "4c", 0.2017, 0.7224, 0.9622]], "relaxed_in": "r²SCAN+rVV10", "starting_structure": "a calculated one from the Open Quantum Materials Database"}, "values": {"sites": {"Cs": {"Vzz_1e21_V_per_m2": 7.22, "asymmetry": 0.05, "isotope": "133Cs", "quadrupole_coupling_size_MHz": 0.599, "highest_NQR_line_MHz": 0.128}, "Rb": {"Vzz_1e21_V_per_m2": 3.14, "asymmetry": 0.05, "isotope": "87Rb", "quadrupole_coupling_size_MHz": 10.1, "highest_NQR_line_MHz": 5.07}, "Sb1": {"Vzz_1e21_V_per_m2": -21.6, "asymmetry": 0.7, "Vzz_axis": "along b", "isotope": "121Sb", "quadrupole_coupling_size_MHz": 283, "highest_NQR_line_MHz": 78.8}, "Sb2": {"Vzz_1e21_V_per_m2": -21.6, "asymmetry": 0.7, "Vzz_axis": "along b", "isotope": "121Sb", "quadrupole_coupling_size_MHz": 283, "highest_NQR_line_MHz": 78.7}, "Se1": {"Vzz_1e21_V_per_m2": 27.9, "asymmetry": 0.78}, "Se2": {"Vzz_1e21_V_per_m2": 28.5, "asymmetry": 0.93}}}, "ground_state": {"method": "r²SCAN+rVV10", "program": "dft", "energy_above_hull_meV_per_atom": 35, "magnetic_order": "none"}, "notes_on_the_results": {"notes": ["By Löwdin's projections, Sb1's p orbital along the axis of Vzz holds 1.02 electrons, and the two across it 0.79 each on average; Sb2's p orbital along the axis of Vzz holds 1.01 electrons, and the two across it 0.79 each on average. These counts move charge from anions to cations, so they compare only between sites with like neighbours, and to about 0.03 electron. In our tests such counts followed large changes of a gradient, but not always those of about 10%.", "Where the asymmetry is near 1, Vzz's sign and axis say little."]}, "run_times": {"this_property": ["r²SCAN+rVV10 single point with electric field gradients (8 atoms, 144 k-points): 51 s on 4 vCPUs (Intel Xeon).", "r²SCAN+rVV10 single point (8 atoms, 144 k-points): 85 s on 4 vCPUs (Intel Xeon).", "Together these used 9.1 vCPU-minutes."]}}